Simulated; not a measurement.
{"material": "amorphous SiO₂/largely crystalline HfO₂ with an oxide layer of 75% W and 25% Na", "family": "dipole layers between amorphous silica and largely crystalline hafnia", "design": {"dopant": "W", "codopant": "Na", "share": 25}, "added_cations_1e14_per_cm2": {"Na": 1.81, "W": 5.44}, "method": "Learned potentials made this structure. NEP89 quenched the two films, and PET-MAD relaxed them, and then, with every mass set to 25 u, melted the middle of the stack at 5000 K, held it at 3200 K for 4.5 ps, cooled it to 1400 K in 9 ps and then to 100 K, and relaxed it. r²SCAN at 500 eV (PAW, Γ point, dipole correction) then relaxed it for up to 12 steps, towards 0.12 eV/Å. Atoms tagged 0 stayed where the potentials put them, and those tagged 2 moved as one body. The undoped stacks' and crystalline oxides' values were calculated beforehand in the DFT code, with the same PAW files. A threshold shift is the vacuum step of a blank, which is the same stack with a layer of HfO₂, less this stack's.", "check_against_measurements": "This method missed its check: for six elements, differences between mean shifts were 0.32 V off, where 0.25 was allowed and predicting no change gives 0.44. That supports a large change's direction, and not its size. The other quantities are unchecked. No measured shift was compared for Na. No measured shift was compared for W.", "limits": "There is no silicon channel, gate metal or fixed charge, and the layer was put at the interface by hand. The potentials have no explicit long-range electrostatics. PET-MAD's energies favour large dipoles more than r²SCAN's do, so it probably exaggerates differences between layers. The slab's free faces can set its gap. The melt's height is fixed by an assumed volume for each oxide, which the added thickness mostly repeats.", "note": "This is one small glass. Its step scatters from glass to glass by 0.6 to 1.2 V, depending on the layer, so only the mean of many is a prediction. A state's shares are as the DFT code divides it among the atoms, and another division would give other shares.", "zero_of_the_shifts": "The blank only adds HfO₂ to HfO₂, which should shift nothing, yet its vacuum step lies 0.26 ± 0.05 V from that of the stack with no layer, for an unknown cause. So the zero of these shifts is unsure by about that much, and those from the blank were mostly more negative than the measured ones.", "threshold_shift_of_all_cells_V": {"mean": -0.614, "standard_error": 0.08, "cells": 126, "mean_from_the_stack_with_no_layer": -0.355}, "r2SCAN": {"vacuum_step_hafnia_less_silica_eV": -1.828, "slab_gap_eV": 1.908, "highest_filled_state_shares": {"O": 0.94, "Si": 0.05, "Hf": 0.0, "W": 0.0, "Na": 0.01}, "lowest_empty_state_shares": {"O": 0.38, "Si": 0.0, "Hf": 0.08, "W": 0.54, "Na": 0.0}, "threshold_shift_V": 0.737, "largest_force_left_eV_per_angstrom": 0.094, "dopants": {"Na": {"effective_coordination_number": 2.39, "oxygen_bond_angstrom": 2.32, "share_of_its_oxygens_on_Si": 0.5, "share_of_its_oxygens_on_Hf": 0.0}, "W": {"effective_coordination_number": 4.5, "oxygen_bond_angstrom": 1.83, "share_of_its_oxygens_on_Si": 0.04, "share_of_its_oxygens_on_Hf": 0.67}}, "Si_O_Si_bridges": 47, "oxygens_on_one_Si": 2, "O_O_bonds": 0}, "structure_from_the_learned_potentials": {"cell_angstrom": [10.5, 10.5, 30.0], "elements": "O O O Si O O Si Si O O O O O O Si O O Si Si O O O Si O O Si Si Si Si O O O Si Si O O O O O O O O O Si O Si O O O O O O Si Si Si O Si O Si O Si O O Si O Si Si O O O O O O O Hf Hf O O O Hf O O O Hf O Hf Hf O O O O Hf O Hf O O Hf O Hf O Hf O O Hf O Hf O O O O O O Hf O O O O Hf Hf Hf O O O O O Hf O Hf O O O Hf Hf Hf O O Hf O Hf O O O O O O O W Na O W O W Na O O O O W W O O O O O O O O W O O O", "tags": "010101000100110001111001111100000010100001110011001100111000000011110011212111122111122221111111211112222122122221112211222111121211211221221121111111111111111111111111111", "positions_angstrom": [[1.491, 1.993, 8.708], [2.292, 4.133, 10.132], [9.067, 2.102, 5.202], [4.574, 9.331, 11.673], [9.126, 8.83, 7.36], [2.624, 5.727, 12.117], [10.117, 4.784, 8.084], [3.852, 3.66, 6.371], [1.049, 8.034, 7.426], [6.943, 7.426, 10.296], [8.272, 7.332, 5.359], [5.706, 0.946, 7.929], [8.445, 3.887, 11.282], [0.3, 10.148, 8.95], [5.2, 6.271, 6.986], [8.322, 10.027, 5.164], [3.523, 3.583, 7.931], [0.658, 1.003, 9.737], [2.09, 4.228, 11.741], [0.488, 4.196, 12.058], [8.794, 8.89, 11.577], [2.605, 4.09, 5.459], [10.39, 8.672, 8.362], [1.633, 0.766, 11.024], [9.34, 6.29, 11.63], [8.403, 2.286, 10.89], [7.279, 8.852, 10.814], [9.774, 4.822, 11.206], [1.323, 4.971, 5.833], [8.034, 4.657, 5.556], [4.728, 7.453, 5.98], [4.507, 6.543, 8.433], [7.152, 0.854, 8.68], [3.943, 8.838, 6.276], [2.622, 7.355, 10.01], [4.949, 4.838, 6.281], [10.164, 4.76, 9.648], [9.481, 3.463, 7.38], [6.614, 1.457, 5.483], [8.233, 0.871, 7.461], [0.058, 4.29, 5.094], [7.327, 10.078, 9.673], [2.747, 2.834, 12.337], [3.849, 7.909, 9.105], [1.112, 4.947, 7.461], [1.286, 8.006, 5.814], [9.814, 1.696, 10.376], [3.733, 1.986, 10.052], [4.82, 10.1, 5.849], [6.773, 6.34, 7.247], [7.856, 1.765, 12.36], [10.127, 7.733, 9.622], [9.26, 3.594, 5.763], [5.319, 1.043, 6.339], [2.757, 2.935, 9.156], [3.57, 8.208, 12.334], [3.056, 1.469, 11.444], [9.29, 6.03, 7.444], [9.034, 8.709, 5.735], [0.013, 8.662, 5.086], [8.076, 6.075, 6.363], [2.578, 8.879, 5.425], [1.52, 6.485, 5.336], [8.101, 0.973, 5.838], [6.176, 9.339, 12.039], [2.408, 7.282, 11.633], [9.912, 7.756, 11.233], [0.902, 7.86, 11.918], [3.565, 8.89, 7.855], [4.25, 2.17, 5.943], [4.59, 8.973, 10.087], [7.34, 2.143, 9.676], [6.86, 5.367, 24.208], [0.434, 10.075, 17.469], [4.148, 5.604, 24.308], [4.627, 1.694, 20.065], [7.363, 3.67, 17.355], [1.046, 0.281, 20.643], [6.005, 2.144, 18.825], [4.264, 1.701, 24.347], [8.172, 0.252, 24.35], [0.04, 3.476, 20.734], [5.905, 0.302, 20.963], [8.886, 8.766, 20.387], [9.016, 10.484, 19.491], [6.929, 7.294, 23.521], [1.366, 3.56, 22.739], [5.226, 7.317, 24.741], [10.445, 3.484, 24.327], [0.349, 1.774, 22.343], [2.186, 6.52, 21.152], [9.165, 2.586, 17.347], [9.547, 8.689, 15.558], [7.049, 7.596, 18.09], [8.387, 1.273, 21.947], [7.037, 8.325, 20.038], [9.522, 9.074, 24.143], [8.077, 6.224, 16.615], [4.901, 9.013, 20.557], [7.602, 3.958, 21.154], [9.823, 1.536, 20.467], [7.988, 8.052, 24.914], [8.275, 6.177, 22.377], [9.138, 5.104, 23.902], [5.655, 1.951, 22.914], [1.526, 3.631, 19.184], [2.678, 2.111, 23.266], [4.858, 5.391, 22.493], [2.689, 5.461, 18.832], [2.294, 5.017, 23.745], [2.942, 10.493, 24.507], [8.447, 9.008, 22.432], [6.35, 3.873, 22.76], [3.996, 0.314, 12.065], [3.382, 9.49, 22.149], [2.56, 3.821, 21.029], [10.221, 6.764, 24.387], [4.137, 8.931, 23.977], [1.236, 6.89, 19.322], [6.12, 4.979, 16.392], [4.595, 3.651, 24.822], [5.456, 0.012, 24.468], [7.983, 3.291, 23.806], [2.91, 2.101, 19.008], [10.157, 7.18, 20.667], [9.304, 5.212, 20.62], [4.774, 7.061, 20.409], [9.349, 1.796, 23.684], [0.024, 5.18, 18.994], [0.17, 0.346, 24.295], [5.45, 4.809, 18.476], [3.915, 5.374, 20.483], [6.792, 0.111, 22.842], [1.931, 0.128, 18.752], [5.722, 1.614, 14.174], [2.841, 7.344, 24.203], [1.651, 0.215, 22.774], [1.775, 3.876, 17.094], [1.257, 6.822, 22.996], [5.762, 8.765, 22.574], [9.736, 6.196, 14.314], [0.033, 5.186, 22.404], [0.799, 8.79, 23.11], [4.202, 4.648, 15.947], [0.294, 2.027, 18.525], [1.916, 8.636, 19.073], [9.259, 9.577, 16.998], [6.846, 9.877, 14.295], [3.136, 9.972, 17.064], [9.741, 5.847, 15.97], [5.158, 8.669, 18.354], [4.205, 8.581, 16.752], [6.384, 5.394, 10.639], [5.702, 6.878, 16.712], [7.726, 5.582, 19.288], [5.015, 9.095, 15.323], [5.269, 3.65, 20.701], [6.795, 3.824, 19.326], [2.505, 5.285, 16.244], [5.592, 3.578, 12.159], [8.801, 0.881, 16.487], [9.194, 8.1, 18.357], [6.9, 4.148, 14.614], [3.763, 10.413, 19.69], [7.378, 9.252, 17.084], [1.813, 5.139, 14.703], [9.759, 4.035, 16.065], [6.597, 2.839, 13.353], [3.106, 7.143, 16.424], [0.753, 6.441, 16.848], [8.485, 2.789, 19.253]]}, "structure_after_r2SCAN": {"cell_angstrom": [10.5, 10.5, 30.0], "elements": "O O O Si O O Si Si O O O O O O Si O O Si Si O O O Si O O Si Si Si Si O O O Si Si O O O O O O O O O Si O Si O O O O O O Si Si Si O Si O Si O Si O O Si O Si Si O O O O O O O Hf Hf O O O Hf O O O Hf O Hf Hf O O O O Hf O Hf O O Hf O Hf O Hf O O Hf O Hf O O O O O O Hf O O O O Hf Hf Hf O O O O O Hf O Hf O O O Hf Hf Hf O O Hf O Hf O O O O O O O W Na O W O W Na O O O O W W O O O O O O O O W O O O", "tags": "010101000100110001111001111100000010100001110011001100111000000011110011212111122111122221111111211112222122122221112211222111121211211221221121111111111111111111111111111", "positions_angstrom": [[1.491, 1.993, 8.708], [2.332, 4.124, 10.139], [9.067, 2.102, 5.202], [4.586, 9.291, 11.661], [9.126, 8.83, 7.36], [2.614, 5.707, 12.13], [10.117, 4.784, 8.084], [3.852, 3.66, 6.371], [1.049, 8.034, 7.426], [6.976, 7.406, 10.264], [8.272, 7.332, 5.359], [5.706, 0.946, 7.929], [8.471, 3.805, 11.332], [0.325, 10.13, 8.938], [5.2, 6.271, 6.986], [8.322, 10.027, 5.164], [3.523, 3.583, 7.931], [0.697, 0.977, 9.718], [2.118, 4.188, 11.753], [0.516, 4.116, 12.013], [8.796, 8.847, 11.585], [2.605, 4.09, 5.459], [10.39, 8.672, 8.362], [1.668, 0.717, 10.997], [9.363, 6.245, 11.662], [8.453, 2.238, 10.832], [7.292, 8.829, 10.8], [9.784, 4.77, 11.224], [1.323, 4.971, 5.833], [8.034, 4.657, 5.556], [4.728, 7.453, 5.98], [4.507, 6.543, 8.433], [7.152, 0.854, 8.68], [3.943, 8.838, 6.276], [2.618, 7.339, 10.007], [4.949, 4.838, 6.281], [10.125, 4.744, 9.652], [9.481, 3.463, 7.38], [6.614, 1.457, 5.483], [8.233, 0.871, 7.461], [0.058, 4.29, 5.094], [7.335, 10.088, 9.689], [2.775, 2.78, 12.305], [3.839, 7.897, 9.097], [1.112, 4.947, 7.461], [1.286, 8.006, 5.814], [9.857, 1.68, 10.32], [3.747, 1.953, 10.015], [4.82, 10.1, 5.849], [6.773, 6.34, 7.247], [7.945, 1.531, 12.226], [10.119, 7.721, 9.618], [9.26, 3.594, 5.763], [5.319, 1.043, 6.339], [2.766, 2.925, 9.152], [3.571, 8.182, 12.324], [3.087, 1.43, 11.411], [9.29, 6.03, 7.444], [9.034, 8.709, 5.735], [0.013, 8.662, 5.086], [8.076, 6.075, 6.363], [2.578, 8.879, 5.425], [1.52, 6.485, 5.336], [8.101, 0.973, 5.838], [6.185, 9.277, 12.027], [2.406, 7.256, 11.628], [9.911, 7.716, 11.226], [0.901, 7.831, 11.911], [3.565, 8.89, 7.855], [4.25, 2.17, 5.943], [4.595, 8.946, 10.078], [7.366, 2.16, 9.641], [7.187, 4.442, 24.062], [0.752, 9.178, 17.334], [4.475, 4.679, 24.162], [4.908, 0.799, 19.967], [7.628, 2.767, 17.232], [1.327, -0.652, 20.488], [6.311, 1.218, 18.733], [4.592, 0.777, 24.202], [8.499, -0.672, 24.204], [0.371, 2.566, 20.569], [6.199, -0.604, 20.835], [9.252, 7.886, 20.252], [9.328, 9.595, 19.32], [7.257, 6.37, 23.376], [1.693, 2.635, 22.593], [5.554, 6.392, 24.595], [10.773, 2.56, 24.182], [0.674, 0.86, 22.194], [2.519, 5.592, 21.006], [9.454, 1.69, 17.198], [9.889, 7.757, 15.451], [7.366, 6.762, 18.007], [8.715, 0.341, 21.804], [7.398, 7.444, 19.945], [9.85, 8.15, 23.998], [8.328, 5.367, 16.568], [5.204, 8.118, 20.424], [7.947, 3.002, 21.018], [10.126, 0.639, 20.316], [8.316, 7.128, 24.769], [8.602, 5.252, 22.231], [9.466, 4.179, 23.756], [5.982, 1.026, 22.769], [1.847, 2.73, 19.003], [3.006, 1.186, 23.12], [5.186, 4.466, 22.348], [3.003, 4.56, 18.669], [2.621, 4.092, 23.599], [3.27, 9.569, 24.362], [8.774, 8.083, 22.287], [6.677, 2.948, 22.614], [4.03, 0.282, 12.036], [3.691, 8.558, 22.016], [2.898, 2.897, 20.864], [10.549, 5.839, 24.242], [4.465, 8.006, 23.832], [1.564, 5.988, 19.184], [6.376, 4.158, 16.366], [4.923, 2.727, 24.677], [5.783, -0.913, 24.322], [8.31, 2.366, 23.66], [3.236, 1.207, 18.834], [10.487, 6.271, 20.538], [9.633, 4.305, 20.475], [5.106, 6.158, 20.249], [9.677, 0.871, 23.539], [0.329, 4.288, 18.836], [0.498, -0.578, 24.149], [5.702, 3.882, 18.433], [4.265, 4.458, 20.311], [7.119, -0.814, 22.696], [2.25, -0.755, 18.603], [5.863, 1.175, 14.137], [3.168, 6.42, 24.058], [1.979, -0.71, 22.628], [2.068, 3.006, 16.906], [1.585, 5.897, 22.85], [6.09, 7.841, 22.429], [9.96, 5.306, 14.239], [0.356, 4.256, 22.257], [1.127, 7.866, 22.965], [4.493, 3.814, 15.845], [0.604, 1.139, 18.349], [2.233, 7.732, 18.921], [9.584, 8.688, 16.859], [6.932, 9.514, 14.336], [3.464, 9.115, 16.954], [9.987, 4.993, 15.898], [5.496, 7.882, 18.26], [4.534, 7.719, 16.657], [6.47, 5.34, 10.654], [5.95, 6.035, 16.716], [8.012, 4.654, 19.181], [5.338, 8.225, 15.225], [5.612, 2.72, 20.611], [7.105, 2.894, 19.214], [2.784, 4.447, 16.095], [5.582, 3.243, 12.175], [9.129, -0.011, 16.311], [9.527, 7.21, 18.23], [7.153, 3.662, 14.52], [4.027, 9.526, 19.618], [7.705, 8.38, 16.962], [2.161, 4.342, 14.516], [10.018, 3.182, 15.962], [6.652, 2.438, 13.266], [3.405, 6.302, 16.312], [1.054, 5.551, 16.702], [8.806, 1.869, 19.104]]}, "run_times": ["melt and quench of 2 cells with the learned potential PET-MAD, 64 runs (171 atoms): 2,325 to 6,696 s each on 4 vCPUs (AMD EPYC, Intel Xeon).", "r²SCAN relaxation, 127 runs (171 atoms): 141 to 1,203 s each on 16 vCPUs (AMD EPYC, Intel Xeon).", "HSE06 single point, 4 runs (171 atoms): 728 to 1,085 s each on 16 vCPUs (AMD EPYC, Intel Xeon)."]}